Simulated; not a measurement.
{"formula": "LaCF", "space_group": "C2/m", "property": "surface energy and work function", "of": {"face": "(0 1 0)", "termination": "LaCF, with LaCF at 2.00 Å beneath it as cut"}, "method": {"name": "r²SCAN on a slab", "program": "dft", "known_error": "In our r²SCAN tests, work functions were 0.2 eV too low on average and up to 0.7 (37 faces of 16 crystals), and five elements' mean surface energies within 21% of measurement; compounds' are untested."}, "notes": ["The surface stress is rough: in our test on one face of a metal, it went from 0.8 to 1.9 N/m with the mesh and the thickness.", "The cut breaks 16.1 La–C (2.76 to 2.84 Å) and 8.0 La–F (2.53 Å) bonds per nm², for the two new faces together.", "The slab is bare and stoichiometric. A learned potential (PET-OMat) chose its cut and starting positions, from which r²SCAN relaxed it. A reconstruction may have been missed, and no other thickness was tried."], "structure": {"cell": {"a": 7.171, "b": 4.001, "c": 6.983, "beta": 96.69}, "sites": [["La", "4i", 0.1508, 0, 0.2327], ["C", "4i", 0.4299, 0, 0.0545], ["F", "4i", 0.1823, 0, 0.6037]], "relaxed_in": "r²SCAN", "starting_structure": "a calculated one from the Open Quantum Materials Database", "slab": {"atoms": 36, "thickness_A": 12.0, "surface_cell": {"a": 6.98, "b": 7.17, "gamma": 83.3}}}, "values": {"surface_energy_J_per_m2": 1.01, "work_function_eV": 1.89, "tensile_surface_stress_averaged_over_directions_N_per_m": 0.4, "outer_atoms_move_out_from_slab_middle_A": {"La": -0.26, "C": 0.01, "F": -0.01}}, "ground_state": {"method": "r²SCAN", "program": "dft", "energy_above_hull_meV_per_atom": 0, "magnetic_order": "none"}, "run_times": {"this_property": ["The learned potential PET-OMat, first guess at the structure, which DFT may not use (6 atoms): 9 s on 4 vCPUs (AMD EPYC).", "The learned potential PET-OMat, screening and relaxations of candidate slabs, 3 runs (at most 112 atoms): from 35 s (1 face) to 96 s (13 faces) on 16 vCPUs (Intel Xeon), summing to 2.9 min.", "r²SCAN relaxation in a fixed cell, 5 runs (cell with vacuum): from 21 s (12 atoms, 81 k-points, 4 steps) to 2.2 min (24 atoms, 54 k-points, 8 steps) on 16 vCPUs, summing to 6.3 min.", "r²SCAN single point, 9 runs: from 10 s (6 atoms, 1,960 k-points) to 66 s (36 atoms, 64 k-points, cell with vacuum) on 16 vCPUs, summing to 5.7 min.", "Together these used 4.0 vCPU-hours.", "These runs were for 5 cuts of its faces together."]}}